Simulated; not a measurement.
{"formula": "Cs2KWF6", "space_group": "R-3m", "property": "Bader charges", "method": {"name": "r²SCAN+U (U = 3 eV on W), with Bader's analysis of the density", "program": "our DFT code", "known_error": "In our tests on over 100 crystals, our DFT code's and VASP's mean charges of an element differed by 0.01 e in the median, and by about 0.3 e at most, in perchlorates, where our DFT code's match a calculation with all the electrons."}, "notes": ["A Bader charge is not an oxidation state: in a salt it's usually smaller, and in an alloy it also counts how the atoms share the space.", "Our own script averages the atoms' charges, and gives any maximum of the density on a bond between two like atoms of a non-metal or metalloid to those atoms.", "The values leave out spin–orbit coupling.", "The remaining notes are on the crystal's structure and ground state.", "The gap in r²SCAN+U may be too narrow, but a U on Mo or W can also open a gap in a crystal that is really a metal.", "The magnetic orders were compared without spin–orbit coupling, which is strong on W, and can change which is lowest.", "r²SCAN+U can choose the wrong magnetic order, or give one to a crystal that really has none."], "caution": "The crystal's structure or ground state is in some doubt; see the notes after the results.", "values": {"mean_charges_e": {"Cs": 0.93, "K": 0.87, "W": 2.18, "F": -0.82}, "mean_basin_volumes_Å3": {"Cs": 37.4, "K": 17.6, "W": 13.5, "F": 16.9}}, "structure": {"cell": {"a": 6.535, "c": 33.666}, "sites": [["Cs", "6c", 0, 0, 0.1306], ["Cs", "6c", 0, 0, 0.2813], ["K", "6c", 0, 0, 0.4056], ["W", "3a", 0, 0, 0], ["W", "3b", 0, 0, 0.5], ["F", "18h", 0.1452, 0.8548, 0.0374], ["F", "18h", 0.151, 0.849, 0.4645]], "relaxed_in": "r²SCAN+U (U = 3 eV on W)", "starting_structure": "a calculated one from the Alexandria database"}, "ground_state": {"method": "r²SCAN+U", "program": "our DFT code", "energy_above_hull_meV_per_atom": 22, "magnetic_order": "ferromagnetic", "kind_of_order_is_decided_in_this_method": false}, "notes_on_the_results": {"notes": ["The remaining notes are on the crystal's structure and ground state.", "The lowest calculated mixture of competing phases rests on the fitted energy of W, with which that metal's compounds are usually off by 0.1 eV for each of its atoms, and seldom by over 0.3. Alloys and other metal-rich compounds of W are left out in r²SCAN+U, and one of them might lower the mixture.", "The magnetic order is undecided, since the lowest states are too close to rank with confidence.", "The gap depends on the order: in r²SCAN+U and on the same k-points, another state, with opposed spins and no net moment, has a gap that is 0.12 eV wider."]}, "run_times": {"this_property": ["Our DFT code, r²SCAN+U single point with Bader charges (20 atoms, 108 k-points, spin-polarised): 33 s on 16 vCPUs (Intel Xeon)."]}}